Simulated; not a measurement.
{"formula": "SrLa2Cu2O6", "space_group": "I4/mmm", "property": "infrared spectrum", "method": {"name": "r²SCAN, from the harmonic vibrations at Γ and the Born charges, with those charges from Berry phases, and with the electronic permittivity in HSE06", "program": "dft", "known_error": "In our tests of r²SCAN on 200 measured infrared and Raman lines of 41 crystals, half of the frequencies were within 1.6% and nine in ten within 7%, soft ones worst, but no intensity was compared with a measurement; none of those tests was on a magnet."}, "notes": ["In our tests HSE06's electronic permittivity was 5% below the measured one in MnO, and 7 to 25% below PBEsol+U's in four oxides.", "By symmetry, the optical modes are 4A1g + B1g + 5Eg, seen in Raman spectra alone; 4A2u + 5Eu, seen in infrared spectra alone; and B2u, seen in neither.", "Only a few kinds of bond are examined in naming a mode's motion, so it may also stretch others.", "The magnetic order has less symmetry than the atoms, and the modes are averaged over its domains, so any splitting that it causes is left out.", "The lines are at their harmonic, transverse frequencies. Stability away from Γ wasn't calculated. Intensities are areas, averaged over directions and for a mole of the formula as it's written. A relative one has the largest as 100, and is null where symmetry forbids the line. Brackets give the direction of the field that is absorbed. Only the main shares of the kinetic energy are given.", "The remaining notes are on the crystal's structure and ground state.", "r²SCAN can choose the wrong magnetic order, or give one to a crystal that really has none."], "caution": "Some of these results are doubtful; see the notes after them.", "values": {"infrared_active_lines": 9, "strongest_line_cm-1": 614, "its_intensity_km_per_mol": 1837, "total_intensity_km_per_mol": 7924, "highest_polar_longitudinal_frequency_cm-1": 683, "lines": [{"frequency_cm-1": 59, "symmetry": "Eg", "relative_intensity": null, "raman_active": true, "kinetic_energy": "La 85%"}, {"frequency_cm-1": 83, "symmetry": "Eu (⊥ c)", "relative_intensity": 82, "raman_active": false, "kinetic_energy": "O 58%, La 32%"}, {"frequency_cm-1": 111, "symmetry": "Eu (⊥ c)", "relative_intensity": 18, "raman_active": false, "kinetic_energy": "Sr 51%, O 33%"}, {"frequency_cm-1": 133, "symmetry": "A1g", "relative_intensity": null, "raman_active": true, "kinetic_energy": "Cu 94%"}, {"frequency_cm-1": 138, "symmetry": "Eg", "relative_intensity": null, "raman_active": true, "kinetic_energy": "Cu 58%, O 37%"}, {"frequency_cm-1": 150, "symmetry": "A2u (∥ c)", "relative_intensity": 2, "raman_active": false, "kinetic_energy": "Cu 65%, La 32%"}, {"frequency_cm-1": 177, "symmetry": "Eu (⊥ c)", "relative_intensity": 5, "raman_active": false, "kinetic_energy": "Cu 48%, Sr 26%, O 19%"}, {"frequency_cm-1": 199, "symmetry": "A2u (∥ c)", "relative_intensity": 22, "raman_active": false, "kinetic_energy": "Sr 82%"}, {"frequency_cm-1": 199, "symmetry": "A1g", "relative_intensity": null, "raman_active": true, "kinetic_energy": "La 92%"}, {"frequency_cm-1": 219, "symmetry": "B2u", "relative_intensity": null, "raman_active": false, "kinetic_energy": "O 100%"}, {"frequency_cm-1": 224, "symmetry": "Eg", "relative_intensity": null, "raman_active": true, "kinetic_energy": "O 81%"}, {"frequency_cm-1": 264, "symmetry": "B1g", "relative_intensity": null, "raman_active": true, "kinetic_energy": "O 100%"}, {"frequency_cm-1": 279, "symmetry": "A2u (∥ c)", "relative_intensity": 90, "raman_active": false, "kinetic_energy": "O 77%"}, {"frequency_cm-1": 350, "symmetry": "Eu (⊥ c)", "relative_intensity": 82, "raman_active": false, "kinetic_energy": "O 87%"}, {"frequency_cm-1": 359, "symmetry": "Eg", "relative_intensity": null, "raman_active": true, "kinetic_energy": "O 88%"}, {"frequency_cm-1": 404, "symmetry": "A1g", "relative_intensity": null, "raman_active": true, "kinetic_energy": "O 97%"}, {"frequency_cm-1": 435, "symmetry": "A1g", "relative_intensity": null, "raman_active": true, "kinetic_energy": "O 93%"}, {"frequency_cm-1": 512, "symmetry": "A2u (∥ c)", "relative_intensity": 29, "raman_active": false, "kinetic_energy": "O 93%"}, {"frequency_cm-1": 613, "symmetry": "Eg", "relative_intensity": null, "raman_active": true, "kinetic_energy": "O 87%", "motion": "stretches Cu–O"}, {"frequency_cm-1": 614, "symmetry": "Eu (⊥ c)", "relative_intensity": 100, "raman_active": false, "kinetic_energy": "O 87%", "motion": "stretches Cu–O"}]}, "structure": {"cell": {"a": 3.845, "c": 19.876}, "sites": [["Sr", "2a", 0, 0, 0], ["La", "4e", 0, 0, 0.177], ["Cu", "4e", 0, 0, 0.4111], ["O", "4e", 0, 0, 0.2939], ["O", "8g", 0, 0.5, 0.0884]], "relaxed_in": "r²SCAN", "starting_structure": "a calculated one from the Materials Project"}, "ground_state": {"method": "r²SCAN", "program": "dft", "energy_above_hull_meV_per_atom": 8, "magnetic_order": "antiferromagnetic"}, "notes_on_the_results": {"notes": ["The second strongest line, at 279 cm⁻¹, is 90% as strong as the strongest, so a small error could make them change places.", "The Born charges, as means over directions and each element's atoms, are 2.66 for Sr, 4.04 for La, 1.85 for Cu and −2.41 for O. A line's dipole needn't follow from the mean Born charges, since their principal values run from 2.31 to 3.37 for Sr, from 0.85 to 2.34 for Cu and from −3.31 to −1.89 for O.", "The remaining notes are on the crystal's structure and ground state.", "Without a U, the gap in r²SCAN of a compound with moments on an open d shell can be several times too narrow."]}, "run_times": {"this_property": ["r²SCAN finite-difference Γ-point phonons with their ground state, 2 runs (22 atoms, spin-polarised): 3.5 min (72 k-points) and 13 min (320 k-points) on 16 vCPUs (AMD EPYC).", "r²SCAN single point with Berry-phase polarisation, 15 runs (22 atoms, 7×7×7 k-mesh, spin-polarised): 19 s to 3.0 min each on 16 vCPUs (AMD EPYC), summing to 21 min.", "HSE06 single point (22 atoms, 32 k-points, spin-polarised): 52 s on 16 vCPUs (AMD EPYC).", "HSE06 DFPT permittivity and Born charges with their ground state (22 atoms, 32 k-points, further k-points of its own for the field's response, spin-polarised): 6.8 min on 32 vCPUs (AMD EPYC).", "Together these used 14 vCPU-hours."]}}